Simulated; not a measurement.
{"formula": "Li4ScPu3Se8", "space_group": "R-3m", "property": "Bader charges", "method": {"name": "r²SCAN, with Bader's analysis of the density", "program": "our DFT code", "known_error": "In our tests on over 100 crystals, our DFT code's and VASP's mean charges of an element differed by 0.01 e in the median, and by about 0.3 e at most, in perchlorates, where our DFT code's match a calculation with all the electrons."}, "notes": ["A Bader charge is not an oxidation state: in a salt it's usually smaller, and in an alloy it also counts how the atoms share the space.", "Our own script averages the atoms' charges, and gives any maximum of the density on a bond between two like atoms of a non-metal or metalloid to those atoms.", "The values leave out spin–orbit coupling.", "The remaining notes are on the crystal's structure and ground state.", "A partly filled 5f shell has several states in r²SCAN, and a calculation can end in one that is up to 0.1 eV per atom above the lowest, with another gap and another ranking of the magnetic orders.", "r²SCAN puts the filled 5f levels of plutonium too high and the empty ones too low, so the real gap may be much wider than r²SCAN's.", "With spin–orbit coupling a gap in r²SCAN is usually too narrow, so it needn't be nearer the real one than the gap without.", "r²SCAN can choose the wrong magnetic order, or give one to a crystal that really has none."], "caution": "The crystal's structure or ground state is in some doubt; see the notes after the results.", "structure": {"cell": {"a": 8.197, "c": 19.381}, "sites": [["Li", "3a", 0, 0, 0], ["Li", "9e", 0.5, 0, 0], ["Sc", "3b", 0, 0, 0.5], ["Pu", "9d", 0.5, 0, 0.5], ["Se", "6c", 0, 0, 0.253], ["Se", "18h", 0.1587, 0.8413, 0.5828]], "relaxed_in": "r²SCAN", "starting_structure": "a calculated one from the Alexandria database"}, "values": {"mean_charges_e": {"Li": 0.91, "Sc": 1.82, "Pu": 1.71, "Se": -1.32}, "mean_basin_volumes_Å3": {"Li": 4.2, "Sc": 11.2, "Pu": 21.0, "Se": 35.6}}, "ground_state": {"method": "r²SCAN", "program": "our DFT code", "energy_above_hull_meV_per_atom": 6, "magnetic_order": "ferromagnetic", "kind_of_order_is_decided_in_this_method": false}, "notes_on_the_results": {"notes": ["The remaining notes are on the crystal's structure and ground state.", "The ground state's moments on plutonium are the spins alone, without the orbital moments that spin–orbit coupling brings. The real moments on plutonium, and their order, may be quite different, or they may vanish.", "The magnetic order is undecided, since the lowest states are too close to rank with confidence."]}, "run_times": {"this_property": ["Our DFT code, r²SCAN single point with Bader charges (16 atoms, 128 k-points, spin-polarised): 52 s on 16 vCPUs (Intel Xeon)."]}}